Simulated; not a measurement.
{"title": "La dissolved in RuTi", "series": ["Guests in RuTi, on the Ru site", "Guests in RuTi, on the Ti site", "La in intermetallic compounds, on a host atom's site"], "method": "Plane-wave PAW DFT in our DFT code, in a neutral periodic cell of the ideal crystal, of fixed size, at 0 K, with no zero-point energy or spin–orbit coupling. The learned potentials PET-MAD-S 1.6 and PET-OMat-S 1.0 proposed starting structures, and give none of the values. r²SCAN relaxed them with quicker settings: a 2×2×2 k-mesh, a smearing of 0.2 eV, coarser grids, larger cores for a host's late metals, and plane waves that fade out around 390 eV. r²SCAN's energies are single points at those structures, on a 5×5×5 mesh (interpolated from a coarser one) with that cutoff at 450 eV and a search for lower electronic and magnetic states, and are extrapolated from a smearing of 0.1 eV to none. PBEsol, RPBE and optB86b-vdW gave single points on the coarse mesh, with spin only where r²SCAN has moments and with those structures stretched to each one's own lattice, and take r²SCAN's correction for the mesh.", "definitions": "A solution energy is that of putting one guest atom in the crystal, and is positive where that costs energy. The guest comes from double hexagonal close-packed La. A removed host atom goes to a reservoir at either of two limits. Each is where the host meets that pure element (hexagonal close-packed Ru; hexagonal close-packed Ti) or, if that comes first, where the other element's vacancies cost nothing. Each method has its own limits, which are named as in r²SCAN. These are outer bounds, which ignore antisites, the host's other compounds and any that the guest would form. A relaxation volume is by how much the defect would swell a free crystal, from the cell's pressure. The strain energy is roughly what that swelling would take off the solution energy, and hasn't been taken off. A route's highest saddle includes the making of any vacancy, and so is its activation energy in equilibrium, along its easiest direction. Routes and sites that aren't listed aren't compared, and may be lower.", "known_errors": "These solution energies haven't been checked against measurements. In compounds, activation energies were on average 51% off the measured ones, and 9 of 10 were too high. That misses our mark for the values. In tests, a final mesh 1.6 times as dense moved 9 solution energies by 0.03 eV on average (0.9% of their size, and 0.06 eV at most). Cells of twice the size moved 15 solution energies by 0.05 eV on average (1.4% of their size, and 0.19 eV at most). VASP in our DFT code's place moved 9 solution energies by 0.01 eV on average (0.3% of their size, and 0.03 eV at most).", "doubts": ["Some of these results are doubtful; see the notes after them."], "host": {"name": "RuTi", "structure": "CsCl type", "space_group": "Pm-3m (221)", "r²SCAN lattice constants, Å": [3.066, 3.066, 3.066], "r²SCAN bulk modulus, GPa": 229, "supercell": "108 sites, at least 13.01 Å from their images", "formation energy, eV per atom": {"r²SCAN": -0.85, "PBEsol": -0.75, "RPBE": -0.74, "optB86b-vdW": -0.76}, "r²SCAN mean Bader charges, e": {"Ru": -1.45, "Ti": 1.45}, "r²SCAN chemical potentials, in eV from the pure elements'": {"Ru-rich": {"Ru": 0.0, "Ti": -1.7}, "Ti-rich": {"Ru": -1.7, "Ti": 0.0}}}, "sites": {"on the Ru site": {"solution energy, eV": {"against pure Ru": {"r²SCAN": 6.06, "PBEsol": 5.33, "RPBE": 5.55, "optB86b-vdW": 5.37}, "Ru-rich": {"r²SCAN": 6.06, "PBEsol": 5.33, "RPBE": 5.55, "optB86b-vdW": 5.37}, "Ti-rich": {"r²SCAN": 4.36, "PBEsol": 3.82, "RPBE": 4.06, "optB86b-vdW": 3.84}}, "agreement": "r²SCAN, PBEsol, RPBE and optB86b-vdW put its value against pure Ru from 5.33 to 6.06 eV, a spread of 12% of r²SCAN's value.", "in r²SCAN": {"guest's nearest atoms' distances, Å": {"Ti": [2.48, 2.64, 2.64, 2.67, 2.88, 2.9, 2.9, 3.05], "Ru": [2.98, 2.99, 2.99]}, "guest's Bader charge, e": 0.06, "guest's Bader volume, Å³": 19.7, "guest's moment, μB": 0.0, "relaxation volume, Å³": 13.0, "those distances in the perfect crystal, Å": {"Ti": [2.66, 2.66, 2.66, 2.66, 2.66, 2.66, 2.66, 2.66], "Ru": [3.07, 3.07, 3.07, 3.07, 3.07, 3.07]}, "guest's distance from the site, Å": 0.35, "largest move of a host atom, Å": 0.17, "strain energy of the fixed cell, eV": 0.08, "atoms around the guest (x y z from it, Å)": "Ti -1.44 -1.44 1.42; Ti 1.78 -1.39 1.37; Ti -1.39 1.78 1.37; Ti -1.39 -1.39 -1.81; Ti 1.79 1.79 1.37; Ti 1.78 -1.40 -1.81; Ti -1.40 1.78 -1.81; Ru 0.22 0.23 2.96; Ru 0.23 -2.97 -0.25; Ru -2.97 0.23 -0.25; Ti 1.75 1.75 -1.78; Ru 3.28 0.21 -0.23; Ru 0.21 3.28 -0.23; Ru 0.20 0.20 -3.31"}}, "on the Ti site": {"solution energy, eV": {"against pure Ti": {"r²SCAN": 3.95, "PBEsol": 3.64, "RPBE": 3.47, "optB86b-vdW": 3.54}, "Ru-rich": {"r²SCAN": 2.25, "PBEsol": 2.13, "RPBE": 1.99, "optB86b-vdW": 2.01}, "Ti-rich": {"r²SCAN": 3.95, "PBEsol": 3.64, "RPBE": 3.47, "optB86b-vdW": 3.54}}, "agreement": "r²SCAN, PBEsol, RPBE and optB86b-vdW put its value against pure Ti from 3.47 to 3.95 eV, a spread of 12% of r²SCAN's value.", "in r²SCAN": {"guest's nearest atoms' distances, Å": {"Ru": [2.77, 2.77, 2.77, 2.77, 2.77, 2.77, 2.77, 2.77], "Ti": [3.16, 3.16, 3.16, 3.16, 3.16, 3.16]}, "guest's Bader charge, e": 0.92, "guest's Bader volume, Å³": 16.8, "guest's moment, μB": 0.0, "relaxation volume, Å³": 13.8, "those distances in the perfect crystal, Å": {"Ru": [2.66, 2.66, 2.66, 2.66, 2.66, 2.66, 2.66, 2.66], "Ti": [3.07, 3.07, 3.07, 3.07, 3.07, 3.07]}, "guest's distance from the site, Å": 0.0, "largest move of a host atom, Å": 0.11, "strain energy of the fixed cell, eV": 0.09, "atoms around the guest (x y z from it, Å)": "Ru -1.60 -1.60 1.60; Ru -1.60 -1.60 -1.60; Ru 1.60 -1.60 -1.60; Ru -1.60 1.60 1.60; Ru -1.60 1.60 -1.60; Ru 1.60 -1.60 1.60; Ru 1.60 1.60 -1.60; Ru 1.60 1.60 1.60; Ti 0.00 0.00 -3.16; Ti 0.00 0.00 3.16; Ti 0.00 -3.16 0.00; Ti -3.16 0.00 0.00; Ti 3.16 0.00 0.00; Ti 0.00 3.16 0.00"}}}, "compared": {"Ru-rich": {"lowest of these sites": {"r²SCAN": "Ti site", "PBEsol": "Ti site", "RPBE": "Ti site", "optB86b-vdW": "Ti site"}, "each route's highest saddle over the guest on its lowest site, eV": {"by Ru vacancies": {"r²SCAN": 9.11, "PBEsol": 8.53, "RPBE": 8.3, "optB86b-vdW": 8.47}, "by Ti vacancies": {"r²SCAN": 4.25, "PBEsol": 4.32, "RPBE": 3.91, "optB86b-vdW": 4.04}}, "lowest of these routes": {"r²SCAN": "by Ti vacancies", "PBEsol": "by Ti vacancies", "RPBE": "by Ti vacancies", "optB86b-vdW": "by Ti vacancies"}}, "Ti-rich": {"lowest of these sites": {"r²SCAN": "Ti site", "PBEsol": "Ti site", "RPBE": "Ti site", "optB86b-vdW": "Ti site"}, "each route's highest saddle over the guest on its lowest site, eV": {"by Ru vacancies": {"r²SCAN": 4.02, "PBEsol": 4.0, "RPBE": 3.86, "optB86b-vdW": 3.88}, "by Ti vacancies": {"r²SCAN": 5.94, "PBEsol": 5.83, "RPBE": 5.4, "optB86b-vdW": 5.57}}, "lowest of these routes": {"r²SCAN": "by Ru vacancies", "PBEsol": "by Ru vacancies", "RPBE": "by Ru vacancies", "optB86b-vdW": "by Ru vacancies"}}}, "notes_on_the_results": {"doubts": ["In r²SCAN the guest and a vacancy on the Ru sites still attract by 0.37 eV when 5.31 Å apart. If that comes from the cell's size, that site's solution, binding and activation energies are off by up to as much.", "The route by Ru vacancies has doubts, which its own record lists.", "The route by Ti vacancies has doubts, which its own record lists."]}, "run_times": ["r²SCAN relaxation of the perfect supercell, in our DFT code (108 atoms): 68 s on 16 vCPUs (AMD EPYC).", "r²SCAN single points at the full cutoff, on the fine mesh with a search for lower electronic states, and on the coarse mesh, in our DFT code (108 atoms): 961 s on 16 vCPUs (AMD EPYC).", "single points in PBEsol, RPBE, optB86b-vdW, in our DFT code (108 atoms): 217 s on 8 vCPUs (AMD EPYC).", "relaxations of a reference crystal or molecule in each functional, in our DFT code, 8 runs (2 to 4 atoms): 6 to 47 s each on 8 vCPUs (AMD EPYC).", "a search for single sites' forms with the learned potential PET-OMat-S 1.0, which only proposes structures, 2 runs (108 atoms): 43 to 50 s each on 4 vCPUs (AMD EPYC).", "r²SCAN relaxations of one site, in our DFT code, 2 runs (108 atoms): 113 to 228 s each on 8 vCPUs (AMD EPYC 9755).", "r²SCAN single points at the full cutoff, on the fine mesh with a search for lower electronic states, and on the coarse mesh, in our DFT code, 2 runs (108 atoms): 44 to 52 s each on one H100.", "single points in PBEsol, RPBE, optB86b-vdW, in our DFT code, 2 runs (108 atoms): 12 to 19 s each on one H100."]}